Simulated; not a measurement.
{"material": "amorphous SiO₂/largely crystalline HfO₂ with an oxide layer of 75% Ho and 25% Ba", "family": "dipole layers between amorphous silica and largely crystalline hafnia", "design": {"dopant": "Ba", "codopant": "Ho", "share": 75}, "added_cations_1e14_per_cm2": {"Ba": 1.81, "Ho": 5.44}, "method": "Learned potentials made this structure. NEP89 quenched the two films, and PET-MAD relaxed them, and then, with every mass set to 25 u, melted the middle of the stack at 5000 K, held it at 3200 K for 4.5 ps, cooled it to 1400 K in 9 ps and then to 100 K, and relaxed it. r²SCAN in our DFT code at 500 eV (PAW, Γ point, dipole correction) then relaxed it for up to 12 steps, towards 0.12 eV/Å. Atoms tagged 0 stayed where the potentials put them, and those tagged 2 moved as one body. The undoped stacks' and crystalline oxides' values were calculated beforehand in our DFT code, with the same PAW files. A threshold shift is the vacuum step of a blank, which is the same stack with a layer of HfO₂, less this stack's. The learned potential is poor for open 4f shells, so it melted Y in place of Ho, and only the DFT relaxation tells the two apart. There Ho is trivalent, with its 4f electrons held in the core, so their levels are left out of the gap.", "check_against_measurements": {"summary": "This method missed its check against measured shifts twice. At first, against the stack with no layer, only three of La, Al, Y, Mg and Sc had the right sign, where four were asked. The blank was brought in after that, and Ti, Ta, Sr and three lanthanides were tried, the last with Y standing in for them in the melt. Differences between layers were then 0.32 V off (root mean square), where 0.25 was allowed and predicting no change gives 0.44. Against the blank, ten of the 11 shifts were too negative, and two of the three measured as positive weren't reproduced. The most negative shift was about twice the largest reported for it, and for the four new elements with negative measured shifts, differences were no better than predicting none. So the check supports a large change's direction, and not its size. Most measured doses are unknown, and two values are inferred from abstracts. The other elements, and the gap, thickness and energy, are unchecked.", "properties": {"threshold shift": {"bar": "missed, with differences between layers 0.32 V off, where 0.25 was allowed and predicting no change gives 0.44, and two of three measured positive shifts not reproduced", "least_change_taken_as_resolved": "0.75 V"}}}, "limits": "There is no silicon channel, gate metal or fixed charge, and the layer was put at the interface by hand. The potentials have no explicit long-range electrostatics. PET-MAD's energies favour large dipoles more than r²SCAN's do, so it probably exaggerates differences between layers. The slab's free faces can set its gap. The melt's height is fixed by an assumed volume for each oxide, which the added thickness mostly repeats.", "caution": "Some of these results are doubtful; see the notes after them.", "zero_of_the_shifts": "The blank only adds HfO₂ to HfO₂, which should shift nothing, yet its vacuum step lies 0.26 ± 0.05 V from that of the stack with no layer, for an unknown cause. So the zero of these shifts is unsure by about that much, and those from the blank were mostly more negative than the measured ones.", "cells": 128, "threshold_shift_V": {"mean": -0.553, "standard_error": 0.078}, "added_thickness_angstrom": {"mean": 2.645, "standard_error": 0.024}, "slab_gap_r2SCAN_plus_HSE06_opening_eV": {"mean": 4.921, "standard_error": 0.045}, "energy_per_cation_from_crystalline_oxide_eV": {"mean": -0.484, "standard_error": 0.03}, "single_cells_shifts_V": [-0.27, -1.47, -0.49, -1.55, -0.67, -0.32, -1.67, -3.0, -0.93, -0.9, -1.44, -0.65, 0.01, -1.73, -0.13, 0.23, -1.66, 0.5, -1.07, -0.73, -0.86, -2.07, -1.07, 0.89, -2.02, 0.46, -1.1, -1.4, -0.38, 0.11, 0.27, -0.68, -0.54, 1.64, -1.98, 0.21, -1.91, 0.26, -0.59, -0.5, 0.87, -0.1, 0.32, -0.07, -0.69, 0.73, -0.8, -0.14, -0.15, -0.06, 0.53, -0.42, -0.21, -1.27, -1.32, 1.67, -0.4, -0.58, -0.92, -0.87, -2.45, -0.54, 0.04, 1.36, -1.22, -0.11, -0.47, 0.89, 0.23, -0.64, 0.24, -0.13, 1.19, -0.51, -0.34, -0.05, -1.69, -0.92, -0.36, -0.05, -1.28, -0.28, -1.06, -0.95, -0.24, -0.21, 0.47, 0.24, -0.79, -0.72, -0.38, -1.48, 0.41, 0.5, 0.42, 0.52, -1.15, -1.29, -0.94, -0.66, -1.01, -1.18, -0.51, -0.97, -1.19, -1.38, -0.68, -1.2, -0.66, -1.97, 0.7, -2.06, -0.49, -0.71, 0.56, -0.32, -1.96, -0.12, -1.67, -0.61, -0.61, -1.09, 1.34, -2.8, -0.16, -2.05, -0.31, -0.27], "report": "Means over 128 cells, each ± its standard error. Learned potentials melted, quenched and relaxed them, and r²SCAN relaxed their middles further.\nThreshold shift from the blank: −0.55 ± 0.08 V. Single cells scatter by 0.88 V, with quartiles of −1.09, −0.54 and −0.06 V.\nThat is a dipole of −0.20 ± 0.03 D for each added cation, counted positive where the hafnia's side is positive.\nFrom the stack with no layer, the shift would be −0.29 ± 0.08 V. The check against measurements didn't settle which zero is better.\nFormal ionic charges on the same atoms, with no electronic screening, would give −0.36 ± 0.32 V from the blank.\nIn 4 of the cells, HSE06 at fixed atoms moves the shift by −0.02 ± 0.02 V. That isn't included.\nNo measured shift was compared for Ba.\nNo measured shift was compared for Ho.\nBa: effective coordination number 5.7, with Ba–O bonds of 2.74 Å. Of its oxygens, 63% also bind Si and 42% Hf. Its depths have a standard deviation of 1.9 Å.\nHo: effective coordination number 5.2, with Ho–O bonds of 2.24 Å. Of its oxygens, 44% also bind Si and 59% Hf. Its depths have a standard deviation of 2.0 Å.\nAgainst the stack with no layer, Si–O–Si bridges change by −2.2 ± 0.2 a cell, and oxygens on just one Si by +4.4 ± 0.4. Against the blank, whose HfO₂ itself opens about two bridges, they change by −0.1 ± 0.2 and +0.3 ± 0.3.\nThickness added to the stack with no layer: +2.64 ± 0.02 Å. The melt was held 2.80 Å taller, by an assumed 38.5 Å³ for each added cation with its oxygen, so this thickness mostly repeats an input.\nGap of the whole slab: 4.92 ± 0.05 eV, against 5.09 in the blank. It is r²SCAN's mean of 3.92 eV, plus the 1.00 eV that HSE06 adds in 4 of the cells.\nIn r²SCAN the highest filled state lies 94% on O, with 28% in the two unmelted outer layers. In r²SCAN the lowest empty state lies 49% on O, 39% on Hf, 7% on Si, with 65% in the two unmelted outer layers. A state's shares are as our DFT code divides it among the atoms, and another division would give other shares.\nEnergy to take in a cation from BaO (space group 225, relaxed in r²SCAN in VASP) and Ho₂O₃ (space group 206, relaxed in r²SCAN in VASP): −0.48 ± 0.03 eV. It includes what the fast quench leaves in the glass.\nThe learned potential is poor for open 4f shells, so it melted Y in place of Ho, and only the DFT relaxation tells the two apart. There Ho is trivalent, with its 4f electrons held in the core, so their levels are left out of the gap.\nr²SCAN's root mean square force on the melted atoms was 0.22 eV/Å before it relaxed them. The largest force left in a cell has a median of 0.10 eV/Å, and is at most 1.88.", "notes_on_the_results": {"known_limit": "Where our DFT code holds a lanthanide's 4f shell in the core, it uses pslibrary's PAW files with an added f projector. That projector was set by agreement with VASP, so a repeat in VASP isn't wholly independent. "}, "run_times": ["melt and quench of 2 cells with the learned potential PET-MAD, 64 runs (163 atoms): 2,783 to 5,676 s each on 4 vCPUs (AMD EPYC, Intel Xeon).", "r²SCAN relaxation in our DFT code, 128 runs (163 atoms): 131 to 1,271 s each on 16 vCPUs (AMD EPYC, Intel Xeon).", "HSE06 single point in our DFT code, 4 runs (163 atoms): 660 to 1,453 s each on 16 vCPUs (Intel Xeon)."]}